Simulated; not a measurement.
{"formula": "La5Sn2Bi2", "space_group": "Cmce", "property": "relaxed structure and formation energy", "method": {"name": "r²SCAN+rVV10", "program": "dft", "known_error": "On compounds with a large volume per atom in our tests, it missed measured formation enthalpies by 0.06 eV per atom and volumes by 1.7% on average. Its competing phases and elements may have used any of our builds. Put on one zero, their energies agreed within 0.13 meV per atom in nine of ten, but about one magnetic run in fifty ended in another state."}, "notes": ["A learned potential took the relaxation's first steps, and DFT finished it. No distortion of lower symmetry was looked for, except any that an order of spins or orbitals brings, so the crystal may be unstable against one.", "The hull is built from a list of measured and predicted phases of these elements, in the same method. Most of those were relaxed by a learned potential and then loosely by DFT, which in a few left the potential's cell as it was.", "Without spin–orbit coupling, which lowers free atoms of Tl, Pb, Bi and Po, the cohesive energy is too high.", "The states at the Fermi level are averaged over about 0.1 eV.", "A label such as La1 counts that element's sites, in the structure's order.", "The formation energy is relative to double hcp La, grey Sn and rhombohedral Bi.", "Our list of phases has no other structure of this formula, so none was compared."], "caution": "Some of these results are doubtful; see the notes after them.", "structure": {"cell": {"a": 16.357, "b": 8.602, "c": 8.653}, "sites": [["La", "4a", 0, 0, 0], ["La", "16g", 0.1344, 0.1725, 0.3308], ["Sn", "8f", 0, 0.1285, 0.6288], ["Bi", "8d", 0.2052, 0, 0]], "relaxed_in": "r²SCAN+rVV10", "before_relaxation": {"source": "a calculated one from the Alexandria database", "space_group": "Cmce", "cell": {"a": 16.433, "b": 8.636, "c": 8.685}, "sites": [["La", "4a", 0, 0, 0], ["La", "16g", 0.1343, 0.1723, 0.3306], ["Sn", "8f", 0, 0.1285, 0.629], ["Bi", "8d", 0.205, 0, 0]]}}, "values": {"formation_energy_eV_per_atom": -1.078, "energy_above_hull_meV_per_atom": 0, "cohesive_energy_eV_per_atom": 4.76, "band_gap_eV": 0.0, "states_at_fermi_level_per_eV_per_atom": 0.68, "unenhanced_sommerfeld_coefficient_mJ_per_K2_per_mol_of_atoms": 1.6, "density_g_per_cm3": 7.36, "volume_Å3_per_atom": 33.82, "magnetic_order": "ferromagnetic", "kind_of_order_is_decided_in_this_method": true, "net_moment_μB_per_formula_unit": 0.95, "formation_energy_with_spin_orbit_eV_per_atom": -1.072, "band_gap_with_spin_orbit_eV": 0.0, "states_at_fermi_level_with_spin_orbit_per_eV_per_atom": 0.67, "dimensions_of_bonding": 3, "is_polar": false, "nearest_neighbours_Å": {"Sn–Sn": 3.14, "La–Sn": 3.29, "La–Bi": 3.35}, "neighbours": {"La1": "2 Bi at 3.36 Å, 4 Sn (2 at 3.38 and 2 at 3.40 Å) and 8 La (4 at 3.86 and 4 at 3.90 Å)", "La2": "3 Sn (1 at 3.29, 1 at 3.41 and 1 at 3.42 Å), 3 Bi (1 at 3.35, 1 at 3.38 and 1 at 3.43 Å) and 3 La (1 at 3.86, 1 at 3.90 and 1 at 4.03 Å)", "Sn": "1 Sn at 3.14 Å and 8 La at 3.29 to 3.42 Å", "Bi": "7 La at 3.35 to 3.43 Å"}, "lowest_mixture_of_other_formulas": [{"formula": "La4Sn2Bi", "space_group": "I-42d", "share_of_atoms": 0.778, "formation_energy_eV_per_atom": -1.009, "structure_is_by_analogy": true}, {"formula": "LaBi", "space_group": "Fm-3m", "share_of_atoms": 0.222, "formation_energy_eV_per_atom": -1.305, "structure_is_from": "the Materials Project"}], "energy_above_that_mixture_meV_per_atom": -3}, "notes_on_the_results": {"notes": ["The values with spin–orbit coupling rest on a further run, with no atom moved and the spins started along c. All the others leave it out. The coupling's change in the states at the Fermi level is only rough, above all near a band's edge, since its tetrahedra aren't corrected for the bands' curvature.", "The relaxed crystal is itself among the listed phases, one from Alexandria.", "DFT often gives a metal weak moments that the real one lacks, so this one's may not be real."]}, "run_times": {"relaxation_and_ground_state": ["The learned potential PET-MAD, first guess at the structure, which DFT may not use (18 atoms): 11 s on 4 vCPUs (AMD EPYC).", "r²SCAN+rVV10 single point, 13 runs: from 12 s (18 atoms, 72 k-points, light settings) to 94 s (36 atoms, 32 k-points, spin-polarised, light settings) on 16 vCPUs, summing to 8.0 min.", "r²SCAN+rVV10 relaxation (18 atoms, 72 k-points, spin-polarised, 5 steps): 53 s on 16 vCPUs (AMD EPYC).", "r²SCAN+rVV10 single point with band energies (18 atoms, 144 k-points, bands at 82 k-points, spin-polarised): 94 s on 16 vCPUs (AMD EPYC).", "r²SCAN+rVV10 single point with density of states (18 atoms, 36 k-points, 288-point k-mesh for the density of states, spin-polarised): 45 s on 16 vCPUs (AMD EPYC).", "r²SCAN+rVV10+SOC single point with density of states (18 atoms, 36 k-points, 288-point k-mesh for the density of states): 3.1 min on 16 vCPUs (AMD EPYC).", "Together these used 3.8 vCPU-hours."]}}